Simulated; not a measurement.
{"formula": "LuNbO4", "space_group": "C2/c", "property": "core-level binding energy in X-ray photoemission", "of": {"line": "O 1s"}, "method": {"name": "HSE06 without the valence electrons' spin–orbit coupling, with a core electron taken out of one atom in a supercell of 72 atoms, and the valence electrons relaxed (ΔSCF)", "program": "dft", "known_error": "In our tests without moments, this calculation in HSE06 missed 25 measured lines of B to Ti by 0.45 eV on average, mostly on the low side."}, "notes": ["The hole leaves the supercell charged. The DFT code adds 0.47 eV for its periodic images, with the electrons' permittivity of 4.4 to 4.9 that it gives in r²SCAN.", "Counted from the valence band's top, an energy tells as much of that top as of the atom's charge, and a spectrum that is counted from the Fermi level would lie higher.", "The sites of O are numbered as the structure lists them, and a value without a site is the mean over its atoms.", "The energies are the calculation's own, with no measured line to set their scale. In the supercell, the DFT code's search for a lower state of the electrons was off. Satellites, vibrations and surfaces are left out.", "The remaining notes are on the crystal's structure and ground state.", "In a wide-gap oxide of Ti, V, Nb, Ta, Mo or W, the gap in r²SCAN is typically 0 to 15% below the measured edge of absorption, by our tests."], "structure": {"cell": {"a": 7.015, "b": 10.833, "c": 5.054, "beta": 132.18}, "sites": [["Lu", "4e", 0, 0.1282, 0.25], ["Nb", "4e", 0, 0.6098, 0.25], ["O", "8f", 0.1652, 0.2881, 0.6631], ["O", "8f", 0.2498, 0.0324, 0.7931]], "relaxed_in": "r²SCAN", "starting_structure": "a calculated one from the Materials Project"}, "values": {"binding_energy_from_the_valence_band_top_eV": 526.48, "binding_energy_from_the_valence_band_top_by_site_eV": {"O1": 526.45, "O2": 526.51}, "counted_from": "the valence band's top"}, "ground_state": {"method": "r²SCAN", "program": "dft", "energy_above_hull_meV_per_atom": 0, "magnetic_order": "none"}, "notes_on_the_results": {"notes": ["The same calculation in plain r²SCAN gives a mean of 527.91 eV. Part of that difference is the core's own, and alike in all of the element's crystals."]}, "run_times": {"this_property": ["HSE06 single point (12 atoms, 36 k-points): 21 s on 16 vCPUs (AMD EPYC).", "r²SCAN DFPT permittivity and Born charges with their ground state (12 atoms, 75 k-points, 144-point k-mesh for the field's response in a reduced basis): 2.7 min on 16 vCPUs (AMD EPYC).", "pydefect, image-charge correction: 2 s on 4 vCPUs (AMD EPYC).", "HSE06 ΔSCF core-level binding energy from a ground state and a spin-polarised core-hole run, 2 runs (72 atoms, 6 k-points): 21 min each on 32 vCPUs (Intel Xeon).", "r²SCAN single point (12 atoms, 36 k-points): 3 s on 4 vCPUs (AMD EPYC).", "r²SCAN ΔSCF core-level binding energy from a ground state and a spin-polarised core-hole run, 2 runs (72 atoms, 6 k-points): 67 to 75 s each on 16 vCPUs (AMD EPYC).", "Together these used 24 vCPU-hours."]}}